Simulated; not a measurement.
{"formula": "Ti3Ni2Pd", "space_group": "P4/mmm", "property": "magnetic ground state among collinear orders", "method": {"name": "r²SCAN", "program": "dft", "known_error": "On metals with no moment on V to Ni or in an f shell in our tests, it told rightly whether a magnet has a net moment or is an antiferromagnet in 4 of 7, gave moments to 7 of 18 that have no magnetic order, and made weak magnets' moments several times too large. Its competing phases and elements may have used any of our builds. Put on one zero, their energies agreed within 0.13 meV per atom in nine of ten, but about one magnetic run in fifty ended in another state."}, "notes": ["The moments are spins alone, and a site's is that within a sphere whose radius is about 0.4 of its atom's shortest bond.", "A label such as Ti2 counts that element's sites, in the structure's order.", "Plain r²SCAN's moments in the antiferromagnetic metals that we tested were about right where the measured ones are large, but 1 to 2 μB too high where those are about 2 μB or less. Plain r²SCAN also gives moments, small or large, to many metals that have no magnetic order."], "caution": "Some of these results are doubtful; see the notes after them.", "structure": {"cell": {"a": 2.912, "c": 10.035}, "sites": [["Ti", "1a", 0, 0, 0], ["Ti", "2g", 0, 0, 0.3137], ["Ni", "2h", 0.5, 0.5, 0.1422], ["Pd", "1d", 0.5, 0.5, 0.5]], "relaxed_in": "r²SCAN", "starting_structure": "a calculated one from the Alexandria database"}, "values": {"magnetic_order": "antiferromagnetic", "kind_of_order_is_decided_in_this_method": false, "net_moment_μB_per_formula_unit": 0.0, "site_moments_μB": {"Ti2": [0.75, -0.75], "Ni": [0.27, -0.27], "Pd": [0.04, -0.04]}, "list_of_orders": [{"order": "the ground state's order (spins opposed in none of the Ni–Ti2 pairs at 2.68 Å, all of the Ni–Ni pairs at 2.84 Å, none of the Ti2–Ti2 pairs at 2.92 Å, none at 3.72 Å and all at 6.27 Å)", "energy_meV_per_magnetic_atom": -3.6}, {"order": "parallel spins", "energy_meV_per_magnetic_atom": 0}, {"order": "spins opposed in none of the Ti2–Ti2 pairs at 2.92 Å, all at 3.72 Å and all at 6.27 Å (0.1 μB on Ni)", "energy_meV_per_magnetic_atom": 12.5}]}, "ground_state": {"method": "r²SCAN", "program": "dft", "energy_above_hull_meV_per_atom": 51}, "notes_on_the_results": {"notes": ["By their coarse meshes of k-points, the list's energies can be several meV off.", "The magnetic order is undecided, since the lowest states are too close to rank with confidence. One of them has a net moment of 2.6 μB per formula unit, and the values are for another. Spins are parallel out to 5.82 Å, and opposed in all of the Ti2–Ti2 pairs at 6.30 Å and in none at 6.51 Å. The spins form (001) layers 3.7 to 6.3 Å apart, two up and two down.", "This is the lowest state found from 28 collinear starts. The list's distances and energies, per magnetic atom, are from rougher runs with fewer k-points, on the structure relaxed from parallel spins. With the two compared states relaxed and with the full k-points, this state lies 3.8 meV per magnetic atom below parallel spins. The list leaves out further states, from +14.8 up. The atoms that count as magnetic here are 2/3 of the Ti."]}}